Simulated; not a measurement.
{"formula": "Au2SeS", "space_group": "Cm", "property": "Pockels effect", "method": {"name": "r²SCAN perturbation theory for χ⁽²⁾, the Raman tensors and the Born charges, and r²SCAN+rVV10 finite displacements for the vibrations at Γ, in a clamped cell at 0 K and at low optical frequency", "program": "The DFT code, with our own scripts for combining those by Veithen, Gonze and Ghosez's formula", "known_error": "The error of these figures isn't known, since our tests against measurement counted no such run."}, "notes": ["The values leave out spin–orbit coupling."], "caution": "Some of these results are doubtful; see the notes after them.", "values": {"largest_r_pm_per_V": null, "largest_n3r_pm_per_V": null, "largest_n3r_over_the_permittivity_along_the_field_pm_per_V": null}, "structure": {"cell": {"a": 8.284, "b": 3.59, "c": 6.262, "beta": 104.91}, "sites": [["Au", "2a", 0, 0, 0], ["Au", "2a", 0.4996, 0, 0.4857], ["Se", "2a", 0.1581, 0, 0.7236], ["S", "2a", 0.8529, 0, 0.2667]], "relaxed_in": "r²SCAN+rVV10", "starting_structure": "a calculated one from the Open Quantum Materials Database"}, "ground_state": {"method": "r²SCAN+rVV10", "program": "dft", "energy_above_hull_meV_per_atom": 4, "magnetic_order": "none"}, "notes_on_the_results": {"notes": ["This run failed a check, so its figures are only in these notes, as calculated, and aren't given as values. In r²SCAN+rVV10 the gap is only 0.25 eV, under our limit of 0.3 eV, below which a response of third order may be far off.", "The electrons' response keeps r²SCAN's own gap, which is about 0.5 eV on its k-mesh, though a mesh can miss the band edges. The cell is clamped, as above its acoustic resonances, so the part that a piezoelectric strain adds is left out.", "r in pm/V, with its electrons' and its ions' parts in brackets, and x along a, y along b and z normal to both: r₁₁ = −2.99 (−2.30, −0.70), r₁₃ = −2.13 (−1.64, −0.49), r₃₃ = −1.52 (−1.05, −0.47), r₆₂ = −1.33 (−0.87, −0.46), r₄₂ = −1.13 (−0.66, −0.47), r₅₁ = −1.04 (−0.71, −0.33), and the other independent entries are smaller.", "The largest coefficient for any polarisation of the light and direction of the field is 4.18 pm/V, for light polarised at θ = 67° from z and φ = 0° from x, and a field at θ = 54° from z and φ = 0° from x. The clamped permittivity along that field is 11.8.", "Of that coefficient, taken as positive, the electrons give +3.07 pm/V and the ions +1.11. The ions' largest parts come from the vibrations at 296 cm⁻¹ (+0.50 pm/V, with its kinetic energy 82% on S and 16% on Au) and 196 cm⁻¹ (+0.43 pm/V, with 74% on Se and 17% on Au).", "The electrons' refractive index n at low frequency is 2.712 for light polarised at θ = 72° from z and φ = 180° from x; 3.721 at θ = 18° from z and φ = 0° from x; 4.070 along b (x lies along a, and z is normal to a and b). A field E changes the refractive index n by −n³rE/2.", "The product n³r reaches 156 pm/V, for light polarised at θ = 48° from z and φ = 46° from x, and a field at θ = 53° from z and φ = 38° from x. There n is 3.677 and r is 3.13 pm/V, of which the electrons give +2.11 pm/V and the ions +1.02. The ions' largest parts come from the vibrations at 295 cm⁻¹ (+0.51 pm/V, with its kinetic energy 81% on S and 17% on Au) and 296 cm⁻¹ (+0.29 pm/V, with 82% on S and 16% on Au).", "The ratio of n³r to the clamped permittivity along the field reaches 14.3 pm/V, for light polarised at θ = 43° from z and φ = 0° from x, and a field at θ = 80° from z and φ = 0° from x. There n is 3.455, the clamped permittivity is 8.92, and r is 3.09 pm/V, of which the electrons give +2.17 pm/V and the ions +0.92. The ions' largest parts come from the vibrations at 296 cm⁻¹ (+0.35 pm/V, with its kinetic energy 82% on S and 16% on Au) and 196 cm⁻¹ (+0.33 pm/V, with 74% on Se and 17% on Au).", "The remaining notes are on the crystal's structure and ground state.", "In r²SCAN+rVV10, a gap as narrow as this crystal's is often half the real one, or less."]}, "run_times": {"this_property": ["r²SCAN DFPT Raman tensors and χ⁽²⁾ with their ground state (4 atoms, 196 k-points, 1,352-point k-mesh for the density and further k-points of its own for the field's response): 3.8 min on 16 vCPUs (AMD EPYC).", "r²SCAN+rVV10 finite-difference Γ-point phonons with their ground state (4 atoms, 240 k-points): 36 s on 16 vCPUs (AMD EPYC).", "r²SCAN DFPT permittivity and Born charges with their ground state (4 atoms, 240 k-points, further k-points of its own for the field's response): 25 s on 16 vCPUs (AMD EPYC).", "Together these used 76 vCPU-minutes."]}}